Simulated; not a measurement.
{"formula": "AuAl", "space_group": "Pnma", "property": "core-level shift in X-ray photoemission", "of": {"line": "Au 4f", "reference": "gold, in space group 225"}, "method": {"name": "r²SCAN without spin–orbit coupling, with a core electron lifted to the Fermi level on one atom in a supercell of 32 atoms, and the valence electrons relaxed (ΔSCF). Our own script subtracts the reference crystal's result", "program": "VASP 6.6.1", "known_error": "In our tests on 43 lines of metals it missed the measured shifts by 0.3 eV on average, and Pd's and Pt's in intermetallics were about 0.6 too high."}, "notes": ["A positive shift is a higher binding energy than the reference's. The initial-state part is from the level's depth in the ground state, and the screening part is positive where the hole is screened less well than in the reference. Satellites, vibrations and surfaces are left out.", "The level's depth is from the crystal's own cell, and the screening part from two runs of the supercell with the same settings, with the hole and without. There the hole's atom is a species of its own, and the others may have softer PAW files.", "The reference was calculated at its measured structure."], "structure": {"cell": {"a": 6.196, "b": 3.567, "c": 6.246}, "sites": [["Au", "4c", 0.0077, 0.25, 0.1875], ["Al", "4c", 0.1767, 0.25, 0.5737]], "relaxed_in": "r²SCAN", "starting_structure": "a calculated one from the Materials Project"}, "values": {"binding_energy_from_the_fermi_level_eV": 85.56, "binding_energy_shift_eV": 1.56, "initial_state_part_eV": 1.56, "screening_part_eV": 0.0, "counted_from": "the Fermi level", "reference_counted_from": "the Fermi level"}, "ground_state": {"method": "r²SCAN", "program": "our DFT code", "energy_above_hull_meV_per_atom": 5, "magnetic_order": "none"}, "notes_on_the_results": {"notes": ["The remaining notes are on the crystal's structure and ground state.", "The crystal's relaxation began in space group P2_1/m with 8 atoms in the primitive cell, and ended within 0.03 Å of the higher symmetry of space group Pnma."]}, "run_times": {"this_property": ["VASP, r²SCAN ground state with its core levels, 2 runs: 14 s (1 atom, 23×23×23 k-mesh) and 2.1 min (8 atoms, 648 k-points) on 16 vCPUs (AMD EPYC).", "VASP, r²SCAN ΔSCF core-level binding energy from a ground state and a core-hole run, 2 runs (4×4×4 k-mesh): 2.1 min (27 atoms) and 5.2 min (32 atoms) on 16 vCPUs (AMD EPYC).", "Together these used 2.5 vCPU-hours.", "Its runs, timed or not, include those on its reference."]}}